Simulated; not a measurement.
{"formula": "Sc4W2Ga3C3", "space_group": "C2/c", "property": "Bader charges", "method": {"name": "r²SCAN, with Bader's analysis of the density", "program": "our DFT code", "known_error": "In our tests on over 100 crystals, our DFT code's and VASP's mean charges of an element differed by 0.01 e in the median, and by about 0.3 e at most, in perchlorates, where our DFT code's match a calculation with all the electrons."}, "notes": ["A Bader charge is not an oxidation state: in a salt it's usually smaller, and in an alloy it also counts how the atoms share the space.", "Our own script averages the atoms' charges, and gives any maximum of the density on a bond between two like atoms of a non-metal or metalloid to those atoms.", "Electrons between the atoms, as in an electride, count as an atom's unless the density has a maximum there.", "The values leave out spin–orbit coupling."], "structure": {"cell": {"a": 9.67, "b": 5.622, "c": 13.799, "beta": 104.05}, "sites": [["Sc", "8f", 0.1159, 0.072, 0.0964], ["Sc", "8f", 0.2114, 0.0905, 0.4034], ["W", "8f", 0.0623, 0.4124, 0.9255], ["Ga", "4e", 0, 0.8535, 0.25], ["Ga", "8f", 0.1351, 0.4485, 0.2477], ["C", "4c", 0.25, 0.25, 0], ["C", "8f", 0.0796, 0.261, 0.4999]], "relaxed_in": "r²SCAN", "starting_structure": "a calculated one from the Open Quantum Materials Database"}, "values": {"mean_charges_e": {"Sc": 1.61, "W": 0.92, "Ga": -0.86, "C": -1.9}, "mean_basin_volumes_Å3": {"Sc": 10.5, "W": 15.9, "Ga": 22.7, "C": 13.3}}, "ground_state": {"method": "r²SCAN", "program": "our DFT code", "energy_above_hull_meV_per_atom": 0, "magnetic_order": "none"}, "run_times": {"this_property": ["Our DFT code, r²SCAN single point with Bader charges (24 atoms, 240 k-points): 35 s on 16 vCPUs (AMD EPYC)."]}}